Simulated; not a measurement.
{"formula": "Y3CoAl", "space_group": "C2/m", "property": "Bader charges", "method": {"name": "r²SCAN, with Bader's analysis of the density", "program": "our DFT code", "known_error": "In our tests on over 100 crystals, our DFT code's and VASP's mean charges of an element differed by 0.01 e in the median, and by about 0.3 e at most, in perchlorates, where our DFT code's match a calculation with all the electrons."}, "notes": ["Sites are numbered by element in the order of the structure's list, and are given only where an element's atoms differ by 0.05 e or more.", "A Bader charge is not an oxidation state: in a salt it's usually smaller, and in an alloy it also counts how the atoms share the space.", "Our own script averages the atoms' charges, and gives any maximum of the density on a bond between two like atoms of a non-metal or metalloid to those atoms.", "Electrons between the atoms, as in an electride, count as an atom's unless the density has a maximum there.", "The remaining notes are on the crystal's structure and ground state.", "r²SCAN puts the magnetic metals Cr, Fe and Co too low in energy beside many of their compounds, so one that has been made can seem unstable, most of all where that element is among its competing phases.", "r²SCAN can give a metal moments that are too large, or that the real one lacks, and can choose the wrong order."], "structure": {"cell": {"a": 10.072, "b": 6.352, "c": 8.623, "beta": 115.81}, "sites": [["Y", "4i", 0.0199, 0, 0.2276], ["Y", "4i", 0.2986, 0, 0.6702], ["Y", "4i", 0.3147, 0, 0.1333], ["Co", "4g", 0, 0.32, 0], ["Al", "4h", 0, 0.2944, 0.5]], "relaxed_in": "r²SCAN", "starting_structure": "a calculated one from the Alexandria database"}, "values": {"mean_charges_e": {"Y": 1.29, "Co": -2.04, "Al": -1.83}, "charges_of_unlike_sites_e": {"Y1": 1.09, "Y2": 1.41, "Y3": 1.37}, "mean_basin_volumes_Å3": {"Y": 20.0, "Co": 28.9, "Al": 35.4}}, "ground_state": {"method": "r²SCAN", "program": "our DFT code", "energy_above_hull_meV_per_atom": 90, "magnetic_order": "antiferromagnetic"}, "run_times": {"this_property": ["Our DFT code, r²SCAN single point with Bader charges (20 atoms, 200 k-points, spin-polarised): 2.4 min on 16 vCPUs (AMD EPYC)."]}}